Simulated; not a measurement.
{"formula": "CuMg2InS4", "space_group": "I-42m", "property": "point defect", "of": {"defect": "Li on Mg's site"}, "method": {"name": "r²SCAN supercell at one k-point, searched from several starting structures in PBEsol, corrected for its size, and set against HSE06's band edges", "program": "VASP 6.6.1, with our DFT code for the band edges and the permittivity, and pydefect 0.10.1 for the correction", "known_error": "Twenty-four acceptors' levels were 0.26 eV from measured ones on average, and mostly too deep, and localised holes were up to 0.8 eV too deep; formation energies were 0.5 eV off for Schottky and Frenkel pairs, nearly all in halides, and a like calculation of neutral oxygen vacancies was 0.8 eV off."}, "notes": ["Charges from +1 to −1 were calculated, in a supercell of 48 atoms whose images lie 10.5 Å apart. There, at one mean-value k-point, away from Γ, VASP relaxed ten defect structures with PBEsol, and then, with r²SCAN, the best at each charge that the defect held. A relaxation stops, often at its first step in the second functional, once it is predicted to gain under 4 meV more in the first or 8 meV in the second, and that gain is counted. One that runs out of steps may have up to 50 meV left. The size correction (after Kumagai and Oba) uses a static permittivity of 7.9 to 8.0 by axis.", "The remaining notes are on the crystal's structure and ground state.", "r²SCAN puts Cu's and Ag's filled d levels too high, so such a compound's gap is typically 0.6 to 1.1 eV too narrow, and can close."], "caution": "Some of these results are doubtful; see the notes after them.", "values": {"host_band_gap_eV": 2.4, "stable_charges": [0, -1], "further_charges_may_be_stable": true, "transition_levels": [{"charges": "0/-1", "above_valence_band_eV": 0.6, "below_conduction_band_eV": 1.8, "kind": "hole localised at the defect"}], "formation_energy_with_fermi_level_at_valence_band_top_eV": {"0": 0.89, "-1": 1.49}, "formation_energy_with_fermi_level_in_mid_gap_eV": 0.29, "growth_for_these_energies": {"favours_the_defect": "most", "chemical_potentials_from_elements_at_0_K_eV": {"Li": -2.49, "Mg": -3.22}, "in_equilibrium_with": ["the phases into which the crystal would decompose, in its place", "solid MgS from the Materials Project", "solid CuInS₂ from the Materials Project", "solid Cu₂InS₃ from Alexandria", "solid LiInS₂ from the Materials Project"]}, "unpaired_electrons": {"0": 1, "-1": 0}, "capture_of_a_carrier": {"charge_before": 0, "captures": "electron", "zero_phonon_line_eV": 1.8, "relaxation_energy_eV": 0.12, "mean_phonon_energy_meV": null, "huang_rhys_factor": null, "classical_barrier_to_nonradiative_capture_eV": null, "emission_peak_if_radiative_eV": 1.68, "emission_width_at_300_K_eV": 0.18}}, "structure": {"cell": {"a": 5.609, "c": 11.159}, "sites": [["Cu", "2a", 0, 0, 0], ["Mg", "4d", 0, 0.5, 0.25], ["In", "2b", 0, 0, 0.5], ["S", "8i", 0.2385, 0.2385, 0.1223]], "relaxed_in": "r²SCAN", "starting_structure": "a calculated one, made by putting other elements into a structure from the Materials Project or the Crystallography Open Database and relaxing it with the learned potential PET-OMat"}, "ground_state": {"method": "r²SCAN", "program": "our DFT code", "energy_above_hull_meV_per_atom": 28, "magnetic_order": "none"}, "notes_on_the_results": {"notes": ["Aligned by the mean electrostatic potential, HSE06's valence-band top lies 0.77 eV below r²SCAN's, and its conduction-band bottom 0.09 eV above r²SCAN's, whose gap is 1.54 eV with the supercell's settings. Unless it is said below, a deep level stays put while those edges move, so its depth changes by that edge's shift.", "At the level (0/−1) the hole is localised on and around one Cu (one with 4 S neighbours). Its energy is taken from the orbital that it empties, in the distorted cell with that orbital filled, since r²SCAN would spread it out, and moves with the valence-band top from r²SCAN to HSE06. It isn't known whether the defect can turn positive, since no starting structure put a second hole into the first one's distortion.", "At a charge of −1, it has 4 S at 2.41 Å, where Mg had 4 S at 2.44 Å. At a charge of 0 the defect has the localised hole. 34% of its orbital is on one Cu, with 33% on another Cu, 6.8 Å away. The first Cu's 4 bonds to S, of 2.31 to 2.35 Å, change by between −0.02 and +0.04 Å.", "These energies put the crystal 28 meV per atom above its competing phases of other formulas, which is within the functional's error, so it is taken as level with them, which narrows the chemical potentials' range or fixes them.", "At a charge of 0 the defect can capture an electron from the conduction-band bottom, which frees 1.80 eV. The atoms then move, by 0.9 amu^½ Å in mass-weighted distance, and give 0.12 eV to phonons, so the emission peaks at 1.68 eV. Of that relaxation, 0.09 eV is the correction for the cell's size, mostly for the ions' polarisation beyond it. The motion and its forces are only those within the cell. They relax too little within the cell for the phonons' energy to be told from noise, but by a classical estimate the band is 0.18 eV wide at half its height at 300 K. As it came, that energy is 34 meV, for a Huang–Rhys factor of 3.4, which is only for information. The two states' parabolas cross 6.0 eV up, which is the classical barrier to capture without light. Any error in HSE06's gap passes into these energies. With so little relaxation the barrier can't be told from noise either. In our tests in GaN, this method's emission peaks were 0.15 to 0.9 eV too low.", "With the Fermi level at the valence-band top, the formation energy is 2.00 eV at a charge of +1. By these runs that charge is never stable, and in a larger cell the defect may not keep it.", "With the Fermi level less than 0.91 eV below the conduction-band bottom its energy is below zero, so it would form until it had pushed the Fermi level back.", "Only the nearest neighbours are listed, so longer bonds may be left out. HSE06 often makes so wide a gap too narrow, by a few tenths of an eV or, in the widest, by over 2 eV, so levels may lie further from one edge or both than is given, and one just inside the true gap may be missed. The edges' error also passes into the formation energies of charged states, and of those with a shallow or localised carrier."]}, "run_times": {"this_property": ["Our DFT code, r²SCAN single point (8 atoms, 75 k-points): 8 s on 4 vCPUs (AMD EPYC).", "Our DFT code, HSE06 single point (8 atoms, 75 k-points): 22 s on 16 vCPUs (AMD EPYC).", "Our DFT code, r²SCAN single point with band energies (8 atoms, 5×5×5 k-mesh, bands at 4 k-points): 8 s on 4 vCPUs (AMD EPYC).", "Our DFT code, r²SCAN DFPT Γ-point phonons, permittivity and Born charges with their ground state (8 atoms, 5×5×5 k-mesh, further k-points of its own for the field's response): 29 s on 16 vCPUs (AMD EPYC).", "pydefect, finite-size charge corrections, 13 runs: 2 to 3 s each on 4 vCPUs (Intel Xeon), summing to 32 s.", "Its runs, timed or not, include those on the perfect crystal, and any on an element, but not those behind its hull of competing phases."]}}